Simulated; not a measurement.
{"formula": "K2MoO3S", "space_group": "C2/m", "property": "band gap", "method": {"name": "HSE06, without phonons or spin–orbit coupling, but for the values that name the coupling", "program": "dft"}, "notes": ["Coordinates of k are in the reciprocal axes of the conventional cell."], "values": {"band_gap_eV": 4.03, "gap_type": "indirect, but nearly direct", "valence_top_at": "zone-boundary point k = (1, 0, 0)", "conduction_bottom_at": "Γ", "least_direct_gap_eV": 4.04, "least_direct_gap_at": "zone-boundary point k = (1, 0, 0)", "band_gap_with_spin_orbit_eV": 4.03}, "structure": {"cell": {"a": 12.953, "b": 6.144, "c": 7.611, "beta": 109.24}, "sites": [["K", "4i", 0.0077, 0, 0.2952], ["K", "4i", 0.3265, 0, 0.7645], ["Mo", "4i", 0.3503, 0, 0.2908], ["O", "4i", 0.4493, 0, 0.1802], ["O", "8j", 0.1343, 0.2659, 0.5699], ["S", "4i", 0.1811, 0, 0.0824]], "relaxed_in": "r²SCAN", "starting_structure": "a calculated one from the Materials Project"}, "ground_state": {"method": "r²SCAN", "program": "dft", "energy_above_hull_meV_per_atom": 0, "band_gap_eV": 3.25, "magnetic_order": "none"}, "notes_on_the_results": {"notes": ["Spin–orbit coupling doesn't change the gap in r²SCAN on this structure, and so is taken not to change HSE06's."], "on_the_method": {"known_error": "In our tests on 35 oxides of early transition metals to which it gave over 4 eV, HSE06's gap was always wider than the measured one, mostly an edge of absorption, by 1.0 eV on average."}}, "run_times": {"this_property": ["HSE06 single point with band energies (14 atoms, 3×3×3 k-mesh, bands at 6 k-points): 23 s on 16 vCPUs (AMD EPYC).", "r²SCAN+SOC single point with band energies (14 atoms, 36 k-points, with a search for the band edges over many further k-points): 18 s on 16 vCPUs (AMD EPYC).", "Together these used 11 vCPU-minutes.", "Of these, the runs added for a study of the band edges with spin–orbit coupling (methods run: r²SCAN+SOC) used 4.8 vCPU-minutes.", "A calculation may also rest on runs that weren't added for it."]}}